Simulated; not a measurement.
{"formula": "BaAgTe2Se4", "space_group": "I-42m", "property": "electric field gradients and quadrupole couplings", "method": {"name": "r²SCAN+rVV10", "program": "dft", "known_error": "In our tests on 74 crystals, 83 quadrupole couplings of various elements lay typically 10% from the measured ones, and within 25% four times in five, though small ones can be far off."}, "notes": ["The gradients are for atoms at rest. Vzz is the tensor's principal value of largest size. A coupling is the size of eQVzz/h, for the isotope's tabulated quadrupole moment Q (Stone, IAEA, INDC(NDS)-0833, 2021).", "Spin–orbit coupling is left out, which can move the gradients at and beside Te. In our tests it moved some heavy elements' by next to nothing, and Bi's in Bi₂Se₃ by over half."], "caution": "Some of these results are doubtful; see the notes after them.", "structure": {"cell": {"a": 7.525, "c": 7.996}, "sites": [["Ag", "2a", 0, 0, 0], ["Ba", "2b", 0, 0, 0.5], ["Te", "4d", 0, 0.5, 0.25], ["Se", "8i", 0.2117, 0.2117, 0.1723]], "relaxed_in": "r²SCAN+rVV10", "starting_structure": "a calculated one from the Alexandria database"}, "values": {"sites": {"Ag": {"Vzz_1e21_V_per_m2": 1.49, "asymmetry": 0.0}, "Ba": {"Vzz_1e21_V_per_m2": -0.94, "asymmetry": 0.0, "Vzz_axis": "along c", "isotope": "137Ba", "quadrupole_coupling_size_MHz": 5.39, "highest_NQR_line_MHz": 2.69}, "Te": {"Vzz_1e21_V_per_m2": -64.4, "asymmetry": 0.0}, "Se": {"Vzz_1e21_V_per_m2": 40.2, "asymmetry": 0.38}}}, "ground_state": {"method": "r²SCAN+rVV10", "program": "dft", "energy_above_hull_meV_per_atom": 53, "magnetic_order": "none"}, "notes_on_the_results": {"notes": ["At Ag, Te and Se, a coarser mesh of k-points may change the gradient by up to a quarter, or by 0.04 × 10²¹ V/m² where it is small."]}, "run_times": {"this_property": ["r²SCAN+rVV10 single point with electric field gradients, 2 runs (8 atoms): 24 s (864 k-points) and 35 s (1,944 k-points) on 16 vCPUs (Intel Xeon)."]}}